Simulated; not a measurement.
{"formula": "Ba2AuGa5", "space_group": "Cmcm", "property": "relaxed structure and formation energy", "method": {"name": "r²SCAN", "program": "dft", "known_error": "On alloys and other crystals with few anions or none in our tests, it missed measured formation enthalpies by 0.05 eV per atom and volumes by 1.5% on average. Its competing phases and elements may have used any of our builds. Put on one zero, their energies agreed within 0.13 meV per atom in nine of ten, but about one magnetic run in fifty ended in another state."}, "notes": ["The values with spin–orbit coupling rest on a further run, with no atom moved. All the others leave it out.", "The hull is built from a list of measured and predicted phases of these elements, in the same method. Most of those were relaxed by a learned potential and then loosely by DFT, which in a few left the potential's cell as it was.", "In our tests the cohesive energies of 22 transition metals missed by 0.4 eV per atom on average, and a compound carries its elements' errors in proportion.", "The states at the Fermi level are averaged over about 0.1 eV.", "A label such as Ba1 counts that element's sites, in the structure's order.", "The formation energy is relative to bcc Ba, fcc Au and α-Ga.", "Our list of phases has no other structure of this formula, so none was compared."], "caution": "Some of these results are doubtful; see the notes after them.", "structure": {"cell": {"a": 4.391, "b": 19.898, "c": 9.298}, "sites": [["Ba", "4a", 0, 0, 0], ["Ba", "4c", 0, 0.2131, 0.25], ["Au", "4c", 0, 0.5702, 0.25], ["Ga", "4c", 0, 0.4256, 0.25], ["Ga", "8f", 0, 0.1654, 0.6155], ["Ga", "8f", 0, 0.3656, 0.5043]], "relaxed_in": "r²SCAN", "before_relaxation": {"source": "a guess, made by putting other elements into a known structure and scaling its cell", "space_group": "Cmcm", "cell": {"a": 4.564, "b": 17.952, "c": 9.679}, "sites": [["Ba", "4a", 0, 0, 0], ["Ba", "4c", 0, 0.2005, 0.25], ["Au", "4c", 0, 0.5586, 0.25], ["Ga", "4c", 0, 0.4089, 0.25], ["Ga", "8f", 0, 0.1896, 0.6075], ["Ga", "8f", 0, 0.3521, 0.5196]]}}, "values": {"formation_energy_eV_per_atom": -0.551, "energy_above_hull_meV_per_atom": 44, "cohesive_energy_eV_per_atom": 3.26, "band_gap_eV": 0.0, "states_at_fermi_level_per_eV_per_atom": 0.41, "unenhanced_sommerfeld_coefficient_mJ_per_K2_per_mol_of_atoms": 0.98, "density_g_per_cm3": 6.71, "volume_Å3_per_atom": 25.39, "magnetic_order": "none", "formation_energy_with_spin_orbit_eV_per_atom": -0.554, "band_gap_with_spin_orbit_eV": 0.0, "states_at_fermi_level_with_spin_orbit_per_eV_per_atom": 0.4, "dimensions_of_bonding": 3, "is_polar": false, "nearest_neighbours_Å": {"Ga–Ga": 2.5, "Au–Ga": 2.62, "Ba–Ga": 3.46}, "neighbours": {"Ba1": "10 Ga (6 at 3.46 and 4 at 3.52 Å) and 4 Au at 3.49 Å", "Ba2": "12 Ga (4 at 3.50, 6 at 3.53 and 2 at 3.85 Å) and 2 Au at 3.59 Å", "Au": "3 Ga (2 at 2.62 and 1 at 2.88 Å) and 6 Ba (4 at 3.49 and 2 at 3.59 Å)", "Ga1": "6 Ga (2 at 2.65 and 4 at 3.11 Å), 1 Au at 2.88 Å and 4 Ba at 3.52 Å", "Ga2": "5 Ga (1 at 2.50, 2 at 2.54 and 2 at 3.11 Å) and 4 Ba (1 at 3.46, 2 at 3.50 and 1 at 3.53 Å)", "Ga3": "3 Ga (2 at 2.54 and 1 at 2.65 Å), 1 Au at 2.62 Å and 5 Ba (2 at 3.46, 2 at 3.53 and 1 at 3.85 Å)"}, "lowest_mixture_of_other_formulas": [{"formula": "BaGa4", "space_group": "I4/mmm", "share_of_atoms": 0.625, "formation_energy_eV_per_atom": -0.509, "structure_is_from": "the Materials Project"}, {"formula": "BaAuGa", "space_group": "P2_13", "share_of_atoms": 0.375, "formation_energy_eV_per_atom": -0.738, "structure_is_from": "OQMD"}], "energy_above_that_mixture_meV_per_atom": 44}, "notes_on_the_results": {"notes": ["DFT reaches this structure both by itself and after a learned potential has taken the relaxation's first steps. No distortion of lower symmetry was looked for, except any that an order of spins or orbitals brings, so the crystal may be unstable against one.", "The crystal's relaxation moved far from the starting structure.", "No moments survive from a start with parallel spins."]}, "run_times": {"relaxation_and_ground_state": ["The learned potential PET-MAD, first guess at the structure, which DFT may not use (16 atoms): 13 s on 4 vCPUs (Intel Xeon).", "r²SCAN single point, 3 runs (16 atoms): from 12 s (80 k-points, light settings) to 37 s (24 k-points, spin-polarised) on 4 vCPUs (Intel Xeon), summing to 86 s.", "r²SCAN single point, 2 runs (16 atoms): 8 s (240 k-points) and 16 s (80 k-points, spin-polarised, light settings) on 16 vCPUs.", "r²SCAN relaxation, 4 runs (16 atoms): from 11 s (40 k-points, 2 steps) to 32 s (240 k-points, 4 steps) on 16 vCPUs (Intel Xeon), summing to 94 s.", "r²SCAN single point with band energies (16 atoms, 144 k-points, bands at 142 k-points): 22 s on 16 vCPUs (Intel Xeon).", "r²SCAN single point with density of states (16 atoms, 80 k-points, 640-point k-mesh for the density of states): 27 s on 16 vCPUs (Intel Xeon).", "r²SCAN+SOC single point with density of states (16 atoms, 80 k-points, 640-point k-mesh for the density of states): 55 s on 16 vCPUs (AMD EPYC).", "Together these used 66 vCPU-minutes."]}}